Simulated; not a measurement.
{"formula": "Tl2SrCaBr6", "space_group": "R3", "property": "effective masses", "method": {"name": "r²SCAN+rVV10 without spin–orbit coupling or phonons, as the bare bands' conductivity masses, averaged over each edge's carriers at 300 K", "program": "The DFT code and BoltzTraP2 26.3.1"}, "notes": ["A carrier's mass is the harmonic mean over directions.", "The distance to the next band is the least at one k-point, among the states within 0.1 eV of the edge.", "Spin–orbit coupling on its heavy atoms can change the masses markedly.", "Coordinates of k are in the reciprocal axes of the conventional cell.", "The remaining notes are on the crystal's structure and ground state.", "Without spin–orbit coupling, the gap in r²SCAN+rVV10 of a halide of Tl or Pb is typically about 10% too narrow.", "With spin–orbit coupling a gap in r²SCAN+rVV10 is usually too narrow, so it needn't be nearer the real one than the gap without."], "caution": "Some of these results are doubtful; see the notes after them.", "values": {"electron_mass_mₑ": 1.3, "electron_masses_by_direction_mₑ": {"in the ab plane": 1.9, "along c": 0.78}, "electron_density_of_states_mass_mₑ": 3.3, "effective_density_of_conduction_states_at_300_K_per_cm3": 1.5e+20, "conduction_bottom_at": "zone-boundary point k = (0, 0, 1.5)", "distance_to_the_next_conduction_band_eV": 0.03, "hole_mass_mₑ": 5.6, "hole_masses_by_direction_mₑ": {"in the ab plane": 4.4, "along c": 12}, "hole_density_of_states_mass_mₑ": 9.0, "effective_density_of_valence_states_at_300_K_per_cm3": 6.8e+20, "valence_top_at": "zone-boundary point k = (0, 0, 1.5)", "distance_to_the_next_valence_band_eV": 0.01}, "structure": {"cell": {"a": 7.999, "c": 19.481}, "sites": [["Tl", "3a", 0, 0, 0], ["Tl", "3a", 0, 0, 0.4986], ["Sr", "3a", 0, 0, 0.2198], ["Ca", "3a", 0, 0, 0.7184], ["Br", "9b", 0.0719, 0.339, 0.7918], ["Br", "9b", 0.0789, 0.7193, 0.2939]], "relaxed_in": "r²SCAN+rVV10", "starting_structure": "a calculated one from the Alexandria database"}, "ground_state": {"method": "r²SCAN+rVV10", "program": "dft", "energy_above_hull_meV_per_atom": 52, "magnetic_order": "none"}, "notes_on_the_results": {"notes": ["HSE06 puts the conduction bottom at zone-boundary point k = (0, 0.5, 1), so the electrons' masses may differ from these."], "on_the_method": {"known_error": "We have no test on bands as narrow as its holes', whose masses depend strongly on the functional, and whose real carriers often hop as small polarons."}}, "run_times": {"this_property": ["r²SCAN+rVV10 single point with band energies, 2 runs (10 atoms, 3×3×3 k-mesh): 15 s (bands at 1 k-point) and 34 s (bands at 30 k-points) on 4 vCPUs (Intel Xeon).", "r²SCAN+rVV10 single point with band energies, 4 runs (10 atoms, 3×3×3 k-mesh): from 12 s (bands at 264 k-points) to 37 s (bands at 320 k-points) on 16 vCPUs (Intel Xeon), summing to 1.8 min.", "BoltzTraP2, band interpolation and Boltzmann transport (10 atoms, 4 bands, 486 irreducible k-points): 6 s on 4 vCPUs (AMD EPYC).", "Together these used 32 vCPU-minutes."]}}